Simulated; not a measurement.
{"formula": "GaBr2", "space_group": "R3c", "property": "spin–orbit splittings at the band edges", "method": {"name": "r²SCAN with spin–orbit coupling", "program": "dft", "known_error": "In our tests on 11 semiconductors with no atom heavier than tellurium, r²SCAN's split-off energies were typically 5% under the measured ones (in Carrier and Wei, arXiv:cond-mat/0403409), while its gaps are usually too narrow, and its spin splittings have had only one test against measurement (Sakano et al., arXiv:1205.3005)."}, "notes": ["The bands, and so the gap, were made self-consistent with spin–orbit coupling, with no atom moved.", "Coordinates of k are in the reciprocal axes of the conventional cell.", "The remaining notes are on the crystal's structure and ground state.", "A real form can lie above another if it is made at high pressure or temperature. DFT can also misrank two forms, as r²SCAN puts rutile above anatase, and hcp Co above bcc.", "The gap of a halide in r²SCAN+rVV10 is typically 25 to 35% too narrow, by our tests."], "caution": "The crystal's structure or ground state is in some doubt; see the notes after the results.", "values": {"r²SCAN_gap_without_the_coupling_eV": 3.58, "r²SCAN_gap_with_the_coupling_eV": 3.56, "valence_top_at": "Γ", "conduction_bottom_at": "near k = (0.29, 0.67, 0.25)", "valence_spin_splitting_meV": 0, "valence_spin_splitting_coefficient_α_eV_Å": "under 0.05", "conduction_spin_splitting_meV": 1}, "structure": {"cell": {"a": 21.228, "c": 8.532}, "sites": [["Ga", "18b", 0.0171, 0.1998, 0], ["Ga", "18b", 0.0088, 0.2162, 0.4617], ["Br", "18b", 0.0452, 0.4926, 0.815], ["Br", "18b", 0.0493, 0.119, 0.8895], ["Br", "18b", 0.0691, 0.3943, 0.4784], ["Br", "18b", 0.202, 0.4521, 0.8298]], "relaxed_in": "r²SCAN+rVV10", "starting_structure": "a calculated one from the Materials Project"}, "ground_state": {"method": "r²SCAN+rVV10", "program": "dft", "energy_above_hull_meV_per_atom": 24, "magnetic_order": "none"}, "notes_on_the_results": {"notes": ["Without the coupling, neither edge is a threefold level that lies clear of the other bands, so no split-off energy is given.", "Spins at the valence edge: the band's two branches lie within 1 meV of each other. Near Γ they have no splitting that is linear in k, or one with a coefficient under 0.05 eV Å. The fit gives about 0.009, which is too small to be resolved here.", "Spins at the conduction edge: the band's two branches lie 1.4 meV apart. The edge lies 0.195 Å⁻¹ from the zone-boundary point k = (0.5, 0.5, 0), where time reversal makes them meet, and 19 meV lower than the band there. That is more than the splitting, so the edge has been moved by something else, and no linear coefficient describes it. Close to that point the band's branches part by 2αk, with α of 0.05 eV Å along [1 1 0], under 0.05 roughly along [1 0 −3], and next to nothing at right angles to both, which doesn't count as the edge's.", "The remaining notes are on the crystal's structure and ground state.", "The crystal's strongest bonds, judged by their lengths, formed chains before its relaxation, and now form a three-dimensional network.", "The crystal lies 24 meV per atom above another structure of this formula, one from Alexandria in space group C2/m."]}, "run_times": {"this_property": ["r²SCAN single point, 2 runs (36 atoms): 22 s (3×3×3 k-mesh) and 28 s (45 k-points) on 16 vCPUs (Intel Xeon).", "r²SCAN single point with band energies, 3 runs (36 atoms, 3×3×3 k-mesh): from 23 s (bands at 12 k-points) to 82 s (bands at 33 k-points) on 16 vCPUs, summing to 2.3 min.", "r²SCAN+SOC single point with band energies (36 atoms, 3×3×3 k-mesh, with a search for the band edges over many further k-points): 3.4 min on 16 vCPUs (AMD EPYC).", "Together these used 1.7 vCPU-hours."]}}